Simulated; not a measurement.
{"formula": "Li3BS3", "space_group": "Pnma", "property": "point defect", "of": {"defect": "F on S's site", "site": ["S", "4c", 0.2976, 0.25, 0.1584]}, "method": {"name": "HSE06 supercell at one k-point, with the atoms held where r²SCAN left them after a search in PBEsol, and corrected for its size", "program": "VASP 6.6.1, with our DFT code for the band gap and the permittivities, and pydefect 0.10.1 for the correction"}, "notes": ["Charges from +1 to −1 were calculated, in a supercell of 56 atoms whose images lie 10.2 Å apart. There, at one mean-value k-point, away from Γ, VASP relaxed twelve defect structures with PBEsol, and then, with r²SCAN, the best at each charge that the defect held. A relaxation stops, often at its first step in the second functional, once it is predicted to gain under 4 meV more in the first or 8 meV in the second, and that gain is counted. One that runs out of steps may have up to 50 meV left. The size correction (after Kumagai and Oba) uses a static permittivity of 5.4 to 7.3 by axis. Of two sites it is on the one that is lowest at a charge of +1, by 0.08 eV in PBEsol. Its other charges were started only there, and on another site its levels may differ.", "Only the nearest neighbours are listed, so longer bonds may be left out.", "The remaining notes are on the crystal's structure and ground state.", "The gap in r²SCAN is typically 20 to 30% too narrow, by our tests."], "caution": "Some of these results are doubtful; see the notes after them.", "values": {"host_band_gap_eV": 4.13, "stable_charges": [1, -1], "transition_levels": [{"charges": "+1/-1", "above_valence_band_eV": 3.22, "below_conduction_band_eV": 0.92}]}, "structure": {"cell": {"a": 8.117, "b": 10.099, "c": 6.164}, "sites": [["Li", "4c", 0.0045, 0.25, 0.0479], ["Li", "8d", 0.17, 0.5095, 0.6039], ["B", "4c", 0.3809, 0.25, 0.8824], ["S", "4c", 0.2976, 0.25, 0.1584], ["S", "8d", 0.078, 0.5939, 0.2417]], "relaxed_in": "r²SCAN", "starting_structure": "a measured one from the Crystallography Open Database"}, "ground_state": {"method": "r²SCAN", "program": "our DFT code", "energy_above_hull_meV_per_atom": 0, "magnetic_order": "none"}, "notes_on_the_results": {"notes": ["VASP then ran HSE06 on three of the defect's structures and on the perfect cell, with the atoms held. Those are the states that were stable in r²SCAN or might become so, and the hybrid hasn't tested any other charge. The valence-band top is the perfect cell's highest level, moved by r²SCAN's step from its k-point to the true top, and the gap of 4.1 eV is HSE06's by our DFT code.", "As the Fermi level rises through the gap, the defect's charge goes from +1 to −1. (+1/−1) lies 3.22 eV above the valence-band top and 0.92 eV below the conduction-band bottom. It takes more than one electron at once (negative U), and there the charge 0 lies 0.16 eV higher.", "Counting from the valence-band top, the study from r²SCAN's energies, in the same gap, has (+1/0) at 2.71 eV; (0/−1) unsettled at 3.60 eV. That study's energy at a charge of 0 isn't plain r²SCAN's, whose self-interaction tends to spread a carrier. The trapped electron's energy is taken from its orbital, as calculated in the same structure without that carrier.", "At a charge of +1, it has 1 B at 1.40 Å and 1 Li at 2.00 Å, where S had 1 B at 1.83 Å and 4 Li at 2.47 Å (of which 3 Li are now 3.24 to 3.48 Å away), and lies 0.8 Å off the site, and 2 Li atoms have moved 0.9 Å away from the defect's site. At a charge of −1, it has 4 Li at 1.86 to 1.95 Å, where S had 1 B at 1.83 Å and 4 Li at 2.47 Å (of which 1 Li is now 3.82 Å away and 1 B is now 3.15 Å away), and lies 1.5 Å off the site, and one Li atom has moved 1.0 Å towards the defect's site.", "With self-interaction taken out, the study in r²SCAN traps an electron 1.43 eV from the conduction-band bottom, at a charge of 0. Methods can differ by half an eV or more on such a carrier, even on one structure.", "HSE06 often makes so wide a gap too narrow, by a few tenths of an eV or, in the widest, by over 2 eV, so levels may lie further from one edge or both than is given, and one just inside the true gap may be missed.", "The remaining notes are on the crystal's structure and ground state.", "Only estimates put some other structures of this formula higher, so one may still be lower. They rest partly on a stored DFT result in ABINIT's r²SCAN, shifted by a fit to the scale of our DFT code's r²SCAN, and partly on a structure that a learned potential relaxed, and DFT didn't."], "on_the_method": {"known_error": "Twenty donors' levels were 0.13 eV from measured ones on average, but the eight deeper than 0.1 eV were 0.3 off and the worst 1.2."}}, "run_times": {"this_property": ["Our DFT code, r²SCAN single point (28 atoms, 24 k-points): 9 s on 4 vCPUs (AMD EPYC).", "Our DFT code, HSE06 single point with band energies (28 atoms, 12 k-points, bands at 4 k-points): 93 s on 16 vCPUs (AMD EPYC).", "Our DFT code, r²SCAN single point with band energies (28 atoms, 54 k-points, bands at 4 k-points): 5 s on 16 vCPUs (AMD EPYC).", "Our DFT code, r²SCAN DFPT Γ-point phonons, permittivity and Born charges with their ground state (28 atoms, 24 k-points, further k-points of its own for the field's response): 48 s on 16 vCPUs (AMD EPYC).", "pydefect, finite-size charge corrections, 17 runs: 2 to 8 s each on 4 vCPUs (AMD EPYC), summing to 75 s.", "Its runs, timed or not, include those on the perfect crystal, and the semilocal search for the defect's structures."]}}